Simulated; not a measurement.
{"formula": "AuSn4", "space_group": "Ccce", "property": "relaxed structure and ground state", "method": {"name": "r²SCANh", "program": "dft", "in_general": "The crystal is relaxed with density functional theory in a plane-wave PAW code, using r²SCANh, a hybrid of r²SCAN with a tenth of exact exchange, with spin. DFT starts from a learned potential's guess (PET-MAD or PET-OMat) where that lies near the starting structure, and from the starting structure too where the guess goes far. A few collinear magnetic orders are tried wherever a moment survives, and the relaxation keeps the starting symmetry unless such an order lowers it. All this is at 0 K, for perfectly ordered crystals, without zero-point energy, spin–orbit coupling, a Hubbard U or long-range dispersion forces. Here r²SCAN relaxes each crystal first and searches its magnetic orders. r²SCANh then relaxes it again on a coarser k-mesh, and its energy is corrected to the usual mesh by the change that r²SCAN shows between the two. That leaves an error of about 2 meV per atom in an insulator, and up to 20 in a metal. Where both functionals give a crystal no moments and a gap of over 0.15 eV, and r²SCAN shows that the coarser mesh displaces its structure, that is corrected in the same way."}, "notes": ["r²SCANh began from r²SCAN's result, and ran on a coarser k-mesh. Its energy is corrected to the usual mesh by the change that r²SCAN shows between the two, which in a metal leaves it uncertain by 5 to 20 meV per atom."], "values": {"volume_Å3_per_atom": 25.32, "density_g_per_cm3": 8.81, "formation_energy_eV_per_atom": 0.053, "band_gap_eV": 0.0, "magnetic_order": "none"}, "structure": {"origin_choice": 2, "cell": {"a": 6.54, "b": 11.885, "c": 6.515}, "sites": [["Au", "4a", 0, 0.25, 0.25], ["Sn", "16i", 0.1665, 0.1197, 0.5844]], "relaxed_in": "r²SCANh", "starting_structure": "a calculated one from the Materials Project", "before_relaxation": {"space_group": "Ccce", "origin_choice": 2, "cell": {"a": 6.494, "b": 11.966, "c": 6.567}, "sites": [["Au", "4a", 0, 0.25, 0.25], ["Sn", "16i", 0.1645, 0.119, 0.5827]]}}, "measured": ["Measured at an unlisted temperature, in space group Aea2: a = 6.512 Å, b = 6.516 Å and c = 11.707 Å (Journal of the Less Common Metals, 1984; COD 1510307). The relaxed volume is 1.9% larger. The relaxed crystal is more symmetric than the measured one: its cell's shape differs by strains of up to 0.9%, and its atoms are displaced by up to 0.09 Å."], "notes_on_the_results": {"notes": ["Relaxed AuSn₄: space group Ccce, 10 atoms in the primitive cell, 25.32 Å³ per atom, 8.81 g/cm³", "Neighbours: Au has 8 Sn (4 at 2.88 and 4 at 2.89 Å) [square antiprism]. Sn has 2 Au at 2.88 and 2.89 Å and 7 Sn (2 at 3.05 to 3.07 and 5 at 3.44 to 3.46 Å).", "Formation energy: 0.053 eV per atom, from fcc Au (space group Fm-3m) and grey Sn (space group Fd-3m).", "Magnetism: no moments.", "r²SCAN had relaxed the crystal to 25.48 Å³ per atom.", "Band gap (r²SCANh): none, so it is a metal."]}, "run_times": {"this_calculation": ["The learned potential PET-MAD, first guess at the structure, which DFT may not use (10 atoms): 12 s on 4 vCPUs (AMD EPYC).", "r²SCAN single point, 6 runs (10 atoms): from 7 s (60 k-points) to 23 s (360 k-points) on 4 vCPUs, summing to 86 s.", "r²SCAN relaxation, 2 runs (10 atoms, 5 steps): 10 s (144 k-points) and 11 s (360 k-points) on 16 vCPUs (AMD EPYC).", "r²SCANh relaxation (10 atoms, 60 k-points, 4 steps): 4.8 min on 16 vCPUs (Intel Xeon).", "Together these used 89 vCPU-minutes."]}}